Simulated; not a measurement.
{"formula": "MgTiO3", "space_group": "R-3", "property": "the gap's shift by zero-point motion and by warming, and its slope", "method": {"name": "the gap with temperature, starting from the crystal as relaxed in r²SCAN", "program": "VASP 6.6.1; our DFT code; the learned potential PET-OMAD; the learned potential PET-MAD", "settings": {"functional": "r2SCAN"}, "run_in": "r²SCAN", "by_quantity": ["band gap: r²SCAN's gap plus its shift to 300 K, by r²SCAN's harmonic phonons, and in part a learned potential's expansion of a structure that it relaxed and DFT didn't", "slope of the gap with temperature, zero-point shift of the gap: r²SCAN's harmonic phonons, and in part a learned potential's expansion of a structure that it relaxed and DFT didn't"], "in_general": "Second-order perturbation theory (Allen, Heine and Cardona, non-adiabatic) shifts the ground state's band edges by PBEsol's or r²SCAN's harmonic phonons, corrected for long polar waves. Thermal expansion comes from a learned potential, which relaxes the crystal itself, and its effect from the ground state's method. Anharmonicity, spin–orbit coupling and excitons are omitted. PBE's zero-point shifts mostly lie within 25% of measured ones (Miglio and others, 2020), and slopes are usually too gentle. A run that names no functional takes r²SCAN where the tool allows that for the crystal, and otherwise PBEsol. In our tests on 15 crystals, r²SCAN's zero-point shifts were 40% over measured ones at the median. PBEsol's shifts are ABINIT's or Quantum ESPRESSO 7.5's, with our own pseudopotentials. r²SCAN's are VASP's, from displaced supercells. Our scripts join the sums and work out α, the expansion, supercells' force constants and, outside ABINIT, the longest waves."}, "structure": {"cell": {"a": 5.054, "c": 13.879}, "sites": [["Mg", "6c", 0, 0, 0.1454], ["Ti", "6c", 0, 0, 0.356], ["O", "18f", 0.0177, 0.3717, 0.92]], "relaxed_in": "r²SCAN", "starting_structure": "a measured one from the Crystallography Open Database"}, "values": {"zero-point_shift_of_the_gap_with_r²SCAN's_phonons_in_meV": -813, "shift_of_the_gap_at_300_K_from_the_static_crystal's_with_r²SCAN's_phonons_in_meV": -912, "change_of_the_gap_with_temperature_near_300_K_with_r²SCAN's_phonons_in_meV/K": -0.706, "change_of_the_gap_with_temperature_near_300_K_at_a_fixed_lattice_with_r²SCAN's_phonons_in_meV/K": -0.652, "zero-point_shift_of_the_gap_at_a_fixed_lattice_with_r²SCAN's_phonons_in_meV": -794, "shift_of_the_gap_at_300_K_at_a_fixed_lattice_with_r²SCAN's_phonons_in_meV": -885, "band_gap_at_300_K_with_r²SCAN's_phonons_in_eV": 3.14, "Fröhlich_coupling_α_of_the_more_strongly_coupled_carrier_with_r²SCAN's_phonons": 5.3}, "notes_on_the_results": {"notes": ["The gap with temperature, by the non-adiabatic theory of Allen, Heine and Cardona in VASP, with r²SCAN's electrons and harmonic phonons in the ground state's own cell. Between the ground state's band edges this calculation has a gap of 4.03 eV.", "At a fixed lattice, zero-point motion moves the valence edge (at a point near k = (0.43, −0.41, 0.33)) by +367 meV and the conduction edge (at a point near k = (0.17, 0.33, 0.46)) by −427, and so the gap by −794. At 300 K these are +419, −466 and −885 meV.", "For comparison, the long-range field of polar phonons alone would bind a hole by 360 meV (α = 4.1, with ⟨√m⟩² = 3.6 electron masses), and an electron by 466 meV (α = 5.3, with ⟨√m⟩² = 6 electron masses). That is Fröhlich's αħω, with ε∞ = 4.4, ε₀ = 17.5 and a mean polar phonon of 89 meV. The Born charges and ε∞ are by perturbation theory in our DFT code, with r²SCAN.", "The phonons' mean energy is 50 meV. The atoms' root mean square displacements along one axis at 0 and 300 K are, in pm: O 5.2 and 7.0; Mg 5.0 and 7.1; Ti 3.8 and 6.0.", "The thermal expansion is by the quasi-harmonic approximation to first order, in the learned potential PET-OMAD, on a structure that the potential relaxed and DFT didn't. Put on the ground state's own cell, it changes the volume by +1.00% at 0 K and +1.44% at 300 K, by which temperature it has changed a by +0.39% and c by +0.65%. In r²SCAN that moves the gap by −19 and −27 meV, with a slope of −0.054 meV/K near 300 K. A second learned potential, PET-MAD, gives its own expansion, likewise of a structure that it relaxed, by which the gap in r²SCAN moves by −18 and −26 meV, with a slope of −0.050 meV/K. Such potentials' expansions are typically 10 to 20% off measurement, and they often err on which axis expands more.", "In all, the gap lies −813 meV from the static crystal's at 0 K, and −912 meV at 300 K. Near 300 K it changes by −0.706 meV/K: −0.652 by vibrations and −0.054 by expansion. With r²SCAN's static gap of 4.06 eV, that leaves 3.14 eV at 300 K.", "The phonons were calculated in one supercell, of 80 atoms and with one wave vector for its electrons, and interpolated to a mesh of 16×16×16, with a correction for longer polar waves. Halving that mesh moves the shifts at 0 and 300 K by 4 and 4 meV, and the slope by 0.00 meV/K. Another valley lies close to the valence edge, and may shift differently. The sum's broadening, of 20 meV, makes the polar phonons' part of the slope a tenth or two too steep. The valence edge's shift was taken 0.07 Å⁻¹ from it, at the nearest point that the sums' meshes hold, which makes it less sure."], "on_the_method": {"caveats": ["A second learned potential, PET-MAD, gives its own expansion, likewise of a structure that it relaxed, by which the gap in r²SCAN moves by −18 and −26 meV, with a slope of −0.050 meV/K. Such potentials' expansions are typically 10 to 20% off measurement, and they often err on which axis expands more."]}}, "run_times": {"this_calculation": ["Our DFT code, r²SCAN single point, 8 runs (10 atoms): from 3 s (98 k-points) to 10 s (432 k-points) on 4 vCPUs, summing to 59 s.", "Our DFT code, r²SCAN DFPT permittivity and Born charges with their ground state (10 atoms, 98 k-points): 93 s on 16 vCPUs (Intel Xeon).", "The learned potential PET-OMAD, relaxation, and quasi-harmonic phonons in supercells (10-atom unit cell): 51 s on 4 vCPUs (AMD EPYC).", "Our DFT code, r²SCAN single point with band energies, 11 runs (10 atoms, 98 k-points): from 2 s (bands at 1 k-point) to 5 s (bands at 41 k-points) on 4 vCPUs (Intel Xeon), summing to 46 s.", "The learned potential PET-MAD, relaxation, and quasi-harmonic phonons in supercells (10-atom unit cell): 65 s on 4 vCPUs (AMD EPYC)."]}}